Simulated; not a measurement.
{"formula": "SrSc2Ir9", "space_group": "R-3m", "property": "relaxed structure and formation energy", "method": {"name": "r²SCAN", "program": "our DFT code", "known_error": "On alloys and other crystals with few anions or none in our tests, it missed measured formation enthalpies by 0.05 eV per atom and volumes by 1.5% on average. Its competing phases and elements may have used any of our builds. Put on one zero, their energies agreed within 0.13 meV per atom in nine of ten, but about one magnetic run in fifty ended in another state."}, "notes": ["A learned potential took the relaxation's first steps, and DFT finished it. No distortion of lower symmetry was looked for, except any that an order of spins or orbitals brings, so the crystal may be unstable against one.", "The values with spin–orbit coupling rest on a further run, with no atom moved. All the others leave it out. In our tests on six compounds, our DFT code and VASP differed by 0.01 eV per atom on average in the coupling's effect on the formation energy.", "The hull is built from a list of measured and predicted phases of these elements, in the same method. Most of those were relaxed by a learned potential and then loosely by DFT, which in a few left the potential's cell as it was.", "In our tests the cohesive energies of 22 transition metals missed by 0.4 eV per atom on average, and a compound carries its elements' errors in proportion.", "The states at the Fermi level are averaged over about 0.1 eV.", "A label such as Ir1 counts that element's sites, in the structure's order.", "The formation energy is relative to fcc Sr (ferromagnetic in r²SCAN, unlike the real metal; the moments lower that metal by about 8 meV per Sr atom), hcp Sc (ferromagnetic in r²SCAN, unlike the real metal; the moments lower that metal by about 40 meV per Sc atom) and fcc Ir.", "Our list of phases has no other structure of this formula, so none was compared."], "values": {"formation_energy_eV_per_atom": -0.45, "energy_above_hull_meV_per_atom": 97, "cohesive_energy_eV_per_atom": 6.61, "band_gap_eV": 0.0, "states_at_fermi_level_per_eV_per_atom": 1.05, "unenhanced_sommerfeld_coefficient_mJ_per_K2_per_mol_of_atoms": 2.47, "density_g_per_cm3": 15.44, "volume_Å3_per_atom": 17.1, "magnetic_order": "none", "formation_energy_with_spin_orbit_eV_per_atom": -0.471, "band_gap_with_spin_orbit_eV": 0.0, "states_at_fermi_level_with_spin_orbit_per_eV_per_atom": 0.96, "dimensions_of_bonding": 3, "is_polar": false, "nearest_neighbours_Å": {"Ir–Ir": 2.6, "Sc–Ir": 2.98, "Sr–Ir": 3.04}, "neighbours": {"Sr": "18 Ir (6 at 3.04 and 12 at 3.41 Å) and 2 Sc at 3.56 Å", "Sc": "12 Ir (6 at 2.98, 3 at 3.12 and 3 at 3.19 Å), 3 Sc at 3.36 Å and 1 Sr at 3.56 Å", "Ir1": "6 Ir at 2.60 Å and 6 Sc at 3.12 Å [icosahedron]", "Ir2": "9 Ir (3 at 2.64, 3 at 2.66 and 3 at 3.04 Å) and 3 Sr at 3.04 Å", "Ir3": "7 Ir (3 at 2.60, 1 at 2.64 and 3 at 2.66 Å), 3 Sc (2 at 2.98 and 1 at 3.19 Å) and 2 Sr at 3.41 Å [icosahedron]"}, "lowest_mixture_of_other_formulas": [{"formula": "ScIr7", "space_group": "Fm-3m", "share_of_atoms": 0.4, "formation_energy_eV_per_atom": -0.389, "structure_is_from": "Alexandria"}, {"formula": "ScIr2", "space_group": "P6_3/mmc", "share_of_atoms": 0.35, "formation_energy_eV_per_atom": -0.848, "structure_is_from": "OQMD"}, {"formula": "SrIr2", "space_group": "P4_132", "share_of_atoms": 0.25, "formation_energy_eV_per_atom": -0.379, "structure_is_from": "our own calculations"}], "energy_above_that_mixture_meV_per_atom": 97}, "structure": {"cell": {"a": 5.264, "c": 25.651}, "sites": [["Sr", "3a", 0, 0, 0], ["Sc", "6c", 0, 0, 0.139], ["Ir", "3b", 0, 0, 0.5], ["Ir", "6c", 0, 0, 0.3344], ["Ir", "18h", 0.1646, 0.8354, 0.2486]], "relaxed_in": "r²SCAN", "before_relaxation": {"source": "a calculated one from the Alexandria database", "space_group": "R-3m", "cell": {"a": 5.301, "c": 25.812}, "sites": [["Sr", "3a", 0, 0, 0], ["Sc", "6c", 0, 0, 0.1393], ["Ir", "3b", 0, 0, 0.5], ["Ir", "6c", 0, 0, 0.3343], ["Ir", "18h", 0.1646, 0.8354, 0.2484]]}}, "notes_on_the_results": {"notes": ["The ScIr₂ in the mixture lies 37 meV per atom below a measured form, which is in space group Fd-3m (COD 2310175).", "No lower state came from starting with parallel or opposed spins. The first, coarse run had moments, which died in the relaxation."]}, "run_times": {"relaxation_and_ground_state": ["The learned potential PET-MAD, first guess at the structure, which DFT may not use (12 atoms): 11 s on 4 vCPUs (AMD EPYC).", "Our DFT code, r²SCAN single point, 15 runs (12 atoms): from 16 s (196 k-points, light settings) to 77 s (196 k-points, spin-polarised, light settings) on 4 vCPUs (Intel Xeon), summing to 11 min.", "Our DFT code, r²SCAN single point, 4 runs (spin-polarised, light settings): from 25 s (24 atoms, 98 k-points) to 49 s (24 atoms, 100 k-points) on 16 vCPUs (Intel Xeon), summing to 2.5 min.", "Our DFT code, r²SCAN relaxation, 2 runs (12 atoms, 196 k-points, spin-polarised, 4 steps): 12 to 22 s each on 16 vCPUs.", "Our DFT code, r²SCAN single point with band energies (12 atoms, 256 k-points, bands at 150 k-points): 18 s on 16 vCPUs (Intel Xeon).", "Our DFT code, r²SCAN single point with density of states (12 atoms, 108 k-points, 864-point k-mesh for the density of states): 11 s on 16 vCPUs (Intel Xeon).", "Our DFT code, r²SCAN+SOC single point with density of states (12 atoms, 108 k-points, 864-point k-mesh for the density of states): 63 s on 16 vCPUs (Intel Xeon).", "Together these used 2.0 vCPU-hours."]}}